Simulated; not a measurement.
{"formula": "As2Te2O9", "space_group": "Cc", "property": "spin–orbit splittings at the band edges", "method": {"name": "r²SCAN with spin–orbit coupling", "program": "dft", "known_error": "In our tests on 11 semiconductors with no atom heavier than tellurium, r²SCAN's split-off energies were typically 5% under the measured ones (in Carrier and Wei, arXiv:cond-mat/0403409), while its gaps are usually too narrow, and its spin splittings have had only one test against measurement (Sakano et al., arXiv:1205.3005)."}, "notes": ["The bands, and so the gap, were made self-consistent with spin–orbit coupling, with no atom moved.", "Coordinates of k are in the reciprocal axes of the conventional cell.", "The remaining notes are on the crystal's structure and ground state.", "The gap in r²SCAN is typically 20 to 30% too narrow, by our tests."], "structure": {"cell": {"a": 5.562, "b": 14.016, "c": 9.927, "beta": 104.42}, "sites": [["As", "4a", 0, 0.0935, 0], ["As", "4a", 0.0626, 0.1878, 0.586], ["Te", "4a", 0.0276, 0.4645, 0.0559], ["Te", "4a", 0.2635, 0.2079, 0.2923], ["O", "4a", 0.0128, 0.1951, 0.4107], ["O", "4a", 0.0156, 0.2067, 0.9474], ["O", "4a", 0.0345, 0.294, 0.6602], ["O", "4a", 0.0881, 0.0924, 0.1769], ["O", "4a", 0.1932, 0.02, 0.9412], ["O", "4a", 0.2073, 0.4481, 0.4397], ["O", "4a", 0.3555, 0.1456, 0.6459], ["O", "4a", 0.3607, 0.3893, 0.1312], ["O", "4a", 0.483, 0.1121, 0.391]], "relaxed_in": "r²SCAN", "starting_structure": "a guess, made by putting other elements into another crystal's structure, and relaxing or resizing it with learned potentials"}, "values": {"r²SCAN_gap_without_the_coupling_eV": 3.58, "r²SCAN_gap_with_the_coupling_eV": 3.5, "valence_top_at": "zone-boundary point k = (0, 1, 0)", "conduction_bottom_at": "near k = (0.03, 0.01, −0.02)", "valence_spin_splitting_meV": 0, "valence_spin_splitting_coefficient_α_eV_Å": "under 0.05", "conduction_spin_splitting_meV": 19, "conduction_spin_splitting_coefficient_α_eV_Å": 0.33}, "ground_state": {"method": "r²SCAN", "program": "dft", "energy_above_hull_meV_per_atom": 9, "magnetic_order": "none"}, "notes_on_the_results": {"notes": ["Without the coupling, neither edge is a threefold level that lies clear of the other bands, so no split-off energy is given.", "Spins at the valence edge: the band's two branches lie within 1 meV of each other. Near the zone-boundary point k = (0, 1, 0) they have no splitting that is linear in k, or one with a coefficient under 0.05 eV Å. The fit gives about 0.024, which is too small to be resolved here.", "Spins at the conduction edge: the band's two branches lie 19 meV apart. The edge lies 0.030 Å⁻¹ from Γ, where time reversal makes them meet, and 4.8 meV lower than the band there. Near Γ they part by 2αk, with a linear coefficient α of 0.33 eV Å roughly along [3 0 −1] and next to nothing across it. The spins keep mostly to one axis, along [0 1 0]. Their component along it makes up 98% of their squared length, with each direction of k weighted by its splitting squared. Rashba's pattern makes up 58% of the spins' squared length, with the same weights."]}, "run_times": {"this_property": ["r²SCAN+SOC single point with band energies (26 atoms, 30 k-points, with a search for the band edges over many further k-points): 1.9 min on 16 vCPUs (AMD EPYC)."]}}